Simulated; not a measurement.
{"formula": "TmIrSn", "space_group": "P-62m", "property": "phonon-limited electrical resistivity", "method": {"name": "Harmonic phonons and their coupling to the electrons by linear response in r²SCAN, without spin–orbit coupling, and then the Boltzmann equation, whose result our own script scales to the converged plasma energy", "program": "our DFT code", "known_error": "In our tests it gave 0.35 to 1.6 times the measured resistivities of 37 compounds, and typically 0.85 times, but no crystal in those tests has 4f moments."}, "notes": ["The mesh of phonons stands for a supercell 11 Å wide. The electrons' smearing of 0.4 eV, with which the phonons were calculated, can hide a weak charge-density wave. For the sums over the Fermi surface, the phonons and their coupling were interpolated onto a much denser mesh.", "The resistivity that is given without an axis is the inverse of the conductivity's mean over directions, the mean free path is a mean too, and the plasma energy a root mean square.", "The 4f moments of Tm, which would scatter the carriers too, are left out. Spin–orbit coupling is left out, which may matter with Ir.", "In our tests on 20 superconductors, λ in r²SCAN was typically 1.5 times the value inferred from experiment.", "The remaining notes are on the crystal's structure and ground state.", "Tm is calculated as trivalent, with its 4f electrons held in the core, so their moment and levels are left out. Its PAW file is pslibrary's, regenerated with an added f projector that was set by agreement with VASP.", "The ground state's values with spin–orbit coupling are our DFT code's without it, plus the changes that VASP finds in r²SCAN, since our DFT code can't add it with our PAW files that hold 4f electrons in the core."], "caution": "The crystal's structure or ground state is in some doubt; see the notes after the results.", "values": {"resistivity_300K_microohm_cm": 46, "resistivity_by_axis_300K_microohm_cm": {"a": 72, "c": 27}, "resistivity_rise_300K_percent_per_K": 0.34, "resistivity_77K_microohm_cm": 9.8, "resistivity_of_8nm_wire_along_best_of_three_axes_300K_microohm_cm": 34, "current_weighted_mean_free_path_300K_nm": 5.5, "drude_lifetime_300K_fs": 7.9, "electronic_thermal_conductivity_by_wiedemann_franz_300K_W_per_m_K": 16, "plasma_energy_eV": 3.7, "plasma_energy_by_axis_eV": {"a": 3.0, "c": 4.8}, "root_mean_square_fermi_speed_1e6_m_per_s": 0.42, "states_of_both_spins_at_fermi_level_per_eV_per_atom": 0.61, "electron_phonon_coupling_lambda": 0.61, "transport_electron_phonon_coupling": 0.73, "phonon_energy_below_which_half_of_the_transport_coupling_lies_meV": 9.5, "phonon_energy_below_which_half_of_the_resistivity_at_77K_lies_meV": 7.4}, "structure": {"cell": {"a": 7.446, "c": 3.827}, "sites": [["Tm", "3f", 0.4037, 0, 0], ["Ir", "1a", 0, 0, 0], ["Ir", "2d", "1/3", "2/3", 0.5], ["Sn", "3g", 0.737, 0, 0.5]], "relaxed_in": "r²SCAN", "starting_structure": "a calculated one from the Materials Project"}, "ground_state": {"method": "r²SCAN", "program": "our DFT code", "energy_above_hull_meV_per_atom": 0, "magnetic_order_without_4f_moments": "none"}, "notes_on_the_results": {"notes": ["In μΩ cm, the resistivity is 1207 times the transport coupling, λ_tr, over the square of the plasma energy in eV, times 0.99 for how fully 300 K excites the phonons, and times 0.71 for the rest: the current favours the states that scatter least, and the bands change within kT of the Fermi level. The rise with temperature and the value at 77 K are by Ziman's formula, which at 77 K lay 10 to 80% above the full Boltzmann equation in our tests.", "The wire is a square one along c, the best of three directions at right angles, whose walls scatter every electron diffusely. Wires in other directions may differ: in our two tests on cubic metals, they gave up to 7% more in NiAl, and about twice as much in ReO₃.", "The mean free path isn't scaled to the converged plasma energy, and its convergence with the mesh for the Fermi surface wasn't checked. With an eighth of the points on the mesh for the Fermi surface, the resistivity comes out 1% higher, and the wire's differs by 1%. The full mesh's density of states is within 3% of the converged one. The phonons' own mesh wasn't refined. At q = (0, 0, 0.5) and q = (0.5, 0, 0.5) in the reciprocal axes of the cell that is given, where a distortion would double the primitive cell, the phonons are merely interpolated, so an instability there could be missed.", "The remaining notes are on the crystal's structure and ground state.", "Learned potentials relaxed some other structures of this formula and put them higher, and DFT didn't calculate them, so one may still be lower."]}, "run_times": {"this_property": ["Our DFT code, r²SCAN single point, 2 runs (9 atoms): 15 s (54 k-points) and 45 s (637 k-points) on 4 vCPUs (Intel Xeon).", "Our DFT code, r²SCAN relaxation (9 atoms, 250 k-points, 4 steps): 45 s on 4 vCPUs (Intel Xeon).", "Our DFT code, r²SCAN DFPT electron–phonon coupling with its ground state, Boltzmann resistivity and Eliashberg equations (9 atoms, 324 k-points, 12-point q-mesh, 6,144-point fine k- and q-mesh): 19 min on 60 vCPUs (Intel Xeon).", "Together these used 20 vCPU-hours."]}}